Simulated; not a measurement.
{"material": "amorphous Ti₅₂Ga₄₈ oxide", "nominal_atomic_percent": {"Ga": 17.39, "O": 63.77, "Ti": 18.84}, "how_its_cells_were_made": "The learned potential PET-MAD-S 1.6 cooled 6 melts of about 101 atoms (starting temperature 3000 to 3500 K) at 65 to 76 K/ps, with its pressure corrected to DFT's, to 45% of their starting temperature, and then to 300 K in a few ps. VASP, in r²SCAN+rVV10 without spin, then relaxed each glass's atoms and volume at 0 K. Springs kept the hot anions from pairing. So fast a quench leaves more disorder than a real glass has, and the composition may really crystallise or unmix.", "cell": "Number 3 of 6. One cell's values scatter about the glass's.", "atoms_in_the_cell": {"Ga": 16, "O": 62, "Ti": 19}, "structure": {"method": "A learned potential's quench, last relaxed in r²SCAN+rVV10 by our DFT code.", "cubic_cell_side_angstrom": 10.402, "positions_angstrom": {"Ga": [[1.85, 4.79, 5.66], [1.33, 1.74, 6.81], [1.07, 5.21, 2.71], [6.62, 8.22, 6.31], [4.16, 2.03, 8.62], [0.25, 7.63, 9.69], [0.29, 9.76, 1.63], [10.38, 2.67, 3.99], [3.4, 7.1, 4.91], [1.83, 10.19, 4.49], [2.82, 9.97, 10.17], [4.13, 9.19, 2.55], [3.87, 9.46, 7.01], [9.19, 10.32, 5.16], [2.79, 6.43, 7.73], [1.16, 2.35, 9.85]], "O": [[2.05, 1.17, 0.56], [7.59, 4.07, 4.68], [7.13, 6.9, 5.05], [6.9, 5.97, 10.31], [4.42, 3.92, 4.22], [1.27, 3.29, 2.76], [3.08, 1.42, 4.05], [0.42, 8.15, 2.53], [2.01, 6.08, 1.46], [9.67, 6.67, 5.01], [5.86, 8.81, 3.05], [10.32, 4.14, 5.11], [7.96, 7.53, 2.17], [0.88, 9.22, 0.0], [2.72, 9.36, 8.46], [4.81, 8.28, 5.93], [9.4, 6.23, 9.91], [0.37, 1.29, 5.11], [8.92, 5.27, 7.4], [8.41, 3.81, 0.76], [4.86, 2.11, 6.94], [6.49, 9.23, 0.45], [4.19, 0.56, 2.0], [10.24, 8.06, 7.95], [5.77, 1.62, 4.77], [8.99, 10.39, 1.33], [8.26, 10.12, 8.99], [3.83, 3.04, 1.72], [8.94, 2.36, 2.88], [2.37, 3.05, 5.95], [1.27, 5.27, 7.4], [10.32, 2.89, 7.82], [2.54, 0.17, 6.23], [3.51, 8.55, 0.88], [0.13, 0.38, 7.57], [9.75, 1.77, 10.13], [7.09, 7.72, 8.0], [4.92, 3.23, 9.8], [4.13, 6.2, 9.02], [1.9, 5.88, 4.19], [6.9, 0.9, 2.32], [4.53, 5.49, 0.96], [8.62, 9.33, 3.67], [2.35, 7.86, 6.53], [0.91, 4.12, 10.03], [1.23, 0.39, 2.8], [8.17, 1.5, 5.17], [4.54, 0.65, 9.87], [7.57, 1.89, 7.68], [3.52, 5.66, 6.18], [0.33, 9.2, 5.34], [7.61, 9.78, 6.13], [4.62, 6.43, 3.51], [5.6, 10.14, 7.65], [9.69, 5.67, 2.5], [6.73, 5.43, 2.48], [6.89, 1.54, 10.38], [6.42, 5.02, 8.09], [6.17, 3.11, 2.26], [3.0, 8.78, 3.92], [2.33, 1.99, 8.45], [1.88, 6.84, 9.39]], "Ti": [[8.83, 5.18, 5.53], [7.72, 6.21, 8.6], [8.38, 1.89, 1.1], [6.49, 10.25, 9.42], [9.45, 7.59, 3.43], [5.27, 1.8, 1.16], [4.05, 2.51, 5.21], [7.45, 9.53, 2.09], [6.37, 7.01, 3.41], [7.23, 2.48, 3.89], [1.0, 9.04, 7.11], [6.59, 1.04, 6.43], [5.4, 5.0, 9.58], [2.54, 1.86, 2.33], [4.97, 4.59, 2.55], [3.17, 6.71, 0.37], [9.12, 1.2, 8.43], [8.29, 5.51, 1.21], [0.05, 4.58, 8.51]]}}, "density": {"method": "The volume that VASP's r²SCAN+rVV10 gave after the learned potential's quench.", "known_error": "It was 4% from the measured density (root mean square) in 45 oxide glasses and dense films.", "g_per_cm3": 4.45}, "thermal_conductivity": {"method": "Calculated by the harmonic theory of Allen and Feldman, in r²SCAN+rVV10 without spin, by our plane-wave PAW DFT code. That relaxed the cell's atoms again at its volume, to 0.003 eV/Å, and found its force constants by perturbation theory, at 500 eV and Γ. They were interpolated to 4×4×4 wavevectors, with the long-ranged forces of the Born charges. A mode's diffusivity sums its couplings to the others by the heat flux, and we gave that sum's delta function a Gaussian's standard deviation of 1.2 meV, which is four spacings of the lower half of the modes. The modes have Bose–Einstein statistics, and the structure is frozen at every temperature. Anharmonicity, the long free paths of sound waves, any electrons' heat and a film's interfaces are left out.", "known_error": "It usually reads low, and it failed its check on films. For about 55 bulk oxide glasses at room temperature, it gave a median 0.8 of the measured value, and 0.65 to 1.1 for eight in ten. About a quarter of those were measured as diffusivities, which we multiplied by our own heat capacities. For 19 oxide and nitride films the median was 0.8 too, but that range was 0.5 to 1.6, and it predicted the changes between one laboratory's films no better than assuming none. In–Zn and In–Ga–Zn oxides read 0.45 to 0.75, and no oxide of Hf or Zr could be checked. Other temperatures are nearly unchecked, and the cold values can be much lower still, as Si₃N₄'s was at 100 K.", "at_300_k_w_per_m_k": 1.03, "along_x_y_and_z_at_300_k_w_per_m_k": [1.02, 0.988, 1.08], "by_temperature_w_per_m_k": {"100 K": 0.5, "150 K": 0.706, "200 K": 0.852, "250 K": 0.956, "300 K": 1.03, "400 K": 1.13, "500 K": 1.18, "600 K": 1.21}}, "dielectric_response": {"method": "Perturbation theory in r²SCAN+rVV10 by our DFT code, on a shifted 2×2×2 mesh, with the ions' part from the harmonic modes at Γ. One soft mode can dominate that part in a cell.", "known_error": "These weren't themselves checked against measurements. In 356 oxide cells both constants were a median 2% above those of a method in VASP, whose static constant erred by about 25% against measured oxides. That one was 1.6 to 1.8 times too high for five of nine films with much La or Zr, and only 0.4 to 0.6 of the four highest measured constants, those of Nb₂O₅, SrTa₂O₆, LaLuO₃ and a bismuth borate.", "electronic_dielectric_constant": 4.56, "static_dielectric_constant": 19.1, "mean_born_charges_e": {"Ga": 3.3, "O": -2.32, "Ti": 4.79}}, "run_times": ["r²SCAN+rVV10 relaxation, perturbation theory with a field and Allen–Feldman sums in our DFT code (97 atoms): 547 s on 16 vCPUs (AMD EPYC)."]}